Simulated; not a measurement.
{"formula": "SrAgTe2S4", "space_group": "I-42m", "property": "electric field gradients and quadrupole couplings", "method": {"name": "r²SCAN", "program": "dft", "known_error": "In our tests on 74 crystals, 83 quadrupole couplings of various elements lay typically 10% from the measured ones, and within 25% four times in five, though small ones can be far off."}, "notes": ["The gradients are for atoms at rest. Vzz is the tensor's principal value of largest size. A coupling is the size of eQVzz/h, for the isotope's tabulated quadrupole moment Q (Stone, IAEA, INDC(NDS)-0833, 2021).", "Spin–orbit coupling is left out, which can move the gradients at and beside Te. In our tests it moved some heavy elements' by next to nothing, and Bi's in Bi₂Se₃ by over half."], "caution": "Some of these results are doubtful; see the notes after them.", "values": {"sites": {"Ag": {"Vzz_1e21_V_per_m2": 1.0, "asymmetry": 0.0}, "Sr": {"Vzz_1e21_V_per_m2": -2.43, "asymmetry": 0.0, "isotope": "87Sr", "quadrupole_coupling_size_MHz": 17.9, "highest_NQR_line_MHz": 2.99}, "Te": {"Vzz_1e21_V_per_m2": -69.7, "asymmetry": 0.0}, "S": {"Vzz_1e21_V_per_m2": 16.2, "asymmetry": 0.33, "Vzz_axis": "at right angles to c", "isotope": "33S", "quadrupole_coupling_size_MHz": 27.1, "highest_NQR_line_MHz": 13.8}}}, "structure": {"cell": {"a": 7.238, "c": 7.428}, "sites": [["Ag", "2a", 0, 0, 0], ["Sr", "2b", 0, 0, 0.5], ["Te", "4d", 0, 0.5, 0.25], ["S", "8i", 0.2088, 0.2088, 0.1914]], "relaxed_in": "r²SCAN", "starting_structure": "a calculated one from the Alexandria database"}, "ground_state": {"method": "r²SCAN", "program": "dft", "energy_above_hull_meV_per_atom": 107, "magnetic_order": "none"}, "notes_on_the_results": {"notes": ["By Löwdin's projections, S's p orbital along the axis of Vzz holds 1.27 electrons, and the two across it 1.71 each on average. These counts move charge from anions to cations, so they compare only between sites with like neighbours, and to about 0.03 electron. In our tests such counts followed large changes of a gradient, but not always those of about 10%.", "At Ag, Sr and Te, a coarser mesh of k-points may change the gradient by up to a quarter, or by 0.04 × 10²¹ V/m² where it is small."]}, "run_times": {"this_property": ["r²SCAN single point with electric field gradients (8 atoms, 13×13×13 k-mesh): 15 s on 16 vCPUs (Intel Xeon).", "r²SCAN single point with electric field gradients (8 atoms, 10×10×10 k-mesh): 40 s on 4 vCPUs (Intel Xeon).", "r²SCAN single point (8 atoms, 8×8×8 k-mesh): 56 s on 4 vCPUs (Intel Xeon).", "Together these used 10 vCPU-minutes."]}}